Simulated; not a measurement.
{"reaction": "[Cu(H₂PO₄)₂(H₂O)₃] + H₂PO₄⁻ ⇌ [Cu(H₂PO₄)₃(H₂O)₂]⁻ + H₂O", "what": "Binding of H₂PO₄⁻, to give Cu(II) with 3 × phosphate, at a net charge of −1", "ligand": {"name": "phosphate", "as_a_neutral_molecule": "H₃PO₄", "SMILES_without_its_movable_protons,_and_with_its_donors_numbered": "[O-:1]P([O-:2])([O-:3])=[O:4]"}, "about": "An equilibrium in water at 25 °C and infinite dilution, of the sort that decides what wet etches, cleans and polishes dissolve and keep in solution. A complex here has one central atom, and is given in its lowest form found, with whatever number of bound waters that has. Ions and ligands are crossed to fill series, so many of these species would really precipitate, polymerise or react further, or form too slowly to be seen, and none of that is considered.", "series": ["Binding of H₂PO₄⁻, to give M(II) with 3 × phosphate, at a net charge of −1", "Binding of L, with a charge of −1, to give Cu(II) with 3 × L, at a net charge of −1", "Binding of H₂PO₄⁻, to give Cu(II) with n × phosphate, at a net charge of +2 − n"], "method": {"solvent": "There are two models of the water, both inside a continuum. The fuller one gives each solute 12 explicit outer waters, beyond any that are bound to its centre. The other has no outer waters. The continuum has no hydrogen bonds, and hydrates small or highly charged ions too weakly, so without outer waters a reaction that neutralises charge is often too favourable by many powers of ten.", "structures": "The learned potential OrbMol-v2, with a cheap continuum and corrections from DFT, searched the number of bound waters, the donors, the protons' places, the shape and the conformation. The lowest forms were then relaxed in B3LYP-D4 by PySCF, in C-PCM water with SMD's radii, with def2-SVP on H to F, def2-TZVP on heavier atoms (less the main groups' f functions), and diffuse functions on N, chalcogens and halogens. They were ranked by their free energy in ωB97M-V, the main method, less 8 kJ/mol for each bound water, which is our estimate of its gain from outer waters. The lowest was given outer waters, as were any close second and any likely form with one or two more bound waters, which may last only among outer ones. The lowest of those was then taken, by that method and the potential's vibrations, or by DFT's own where those were in doubt. It's used in every method. The model with no outer waters uses the form from which that cluster was begun, which needn't be its own lowest. Except under its clusters, a species is described below as it is with no outer waters.", "outer_waters": "The learned potential searched about 250 arrangements of the outer waters on that form, and B3LYP-D4 relaxed the whole of the likeliest cluster in which the solute keeps its protons and ligands. Its vibrations are from one-sided differences of DFT's forces, less the potential's estimate of their anharmonic error. A solute X has the chemical potential of X(H₂O)₁₂, less that of (H₂O)₁₂ at a twelfth of the liquid's concentration. One minimum so stands for the liquid's many arrangements. Bound waters may come off as it relaxes, which leaves more than 12 outer ones, and those further ones are subtracted at water's own chemical potential. The solute's conformation isn't searched again among the waters, so it may keep an inner hydrogen bond that they would really open. A free ligand, or an ion with only water's ligands, usually has the mean of two or three independent searches. Any CCSD(T) value with outer waters is ωB97M-V's, plus what CCSD(T) changes in the reaction without them, in which each proton is for this counted as H₃O⁺ less H₂O. There is none if a species has another form among the waters.", "free_energies": "All methods share the terms for nuclear motion: a rigid rotor with B3LYP-D4's unscaled harmonic vibrations, from differences of its forces, with Grimme's free-rotor entropy for modes under about 100 cm⁻¹. Small imaginary wavenumbers, which waters' nearly free turns often give, count as real. The terms include the spin's multiplicity and the symmetry number, which for a complex and its clusters is that of its donors on the nearest ideal polyhedron, halved if it's chiral and its ligand isn't. A linear complex has the whole molecule's, if that is larger. Other forms, conformers and orbital degeneracy aren't counted. Solutes are at 1 mol/L, and water is the pure liquid.", "stand_ins": "So it searched again, with a closed-shell element standing in for the centre, for the forms and outer waters of [Cu(H₂PO₄)₃(H₂O)₂]⁻. DFT relaxed both results with the real element, and the second was taken if it was clearly lower or a new form.", "energies": "Final energies are single points by PySCF, in the def2-TZVPD basis with density fitting, in SMD's continuum of water at 25 °C, with SMD18's radii for Br and I and at least 2 Å for each metal. Elements past Kr have def2's scalar-relativistic core potentials, and there is no other relativity, no spin–orbit coupling and no counterpoise correction. The second continuum is C-PCM, with 1.2 times the van der Waals radii (1.32 Å for H, and at least 2.4 Å for metals) and no surface tensions. The values in a vacuum are on the same structures. There most ions with two or more negative charges don't bind their last electrons, which only the basis holds in. Open shells are unrestricted. Several fillings of the centre's open shell were tried where its levels lie close.", "water": "With outer waters, a water molecule's chemical potential is the step from (H₂O)₁₂ to (H₂O)₁₃, by the means of about 16 searches of each. Without them, it's that of one molecule in the continuum, at 55.34 mol/L.", "properties": "Charges, spins and Wiberg's bond orders are of ωB97M-V's orbitals in SMD, in intrinsic atomic orbitals that are built on the free atoms' Hartree–Fock orbitals. The frontier levels are that calculation's too, where the lowest empty one is often a diffuse state, and the dipole is about the centre of mass.", "tests": "Of 464 species that were searched again with twice the starts, 13 came out over 14 kJ/mol lower with outer waters, which is 2.5 powers of ten in a constant, and 13 as much higher. The largest fall was 25 kJ/mol. Of 925 searches of outer waters on ions that had several, 1 ended over 25 kJ/mol above their middle one, or the lower of two. Such a stray is left out, but wouldn't be noticed in a complex with a ligand, which nearly always has only one. In 189 reactions with no outer waters, ωB97M-V/def2-QZVPPD was 2.9 kJ/mol from the main method on average (4.2% of their free energies' mean size). In 189 reactions with no outer waters, ωB97M-V by Psi4 was 0.9 kJ/mol from the main method on average (1.3% of their free energies' mean size).", "runs": "The runs below include those on rival forms, whose warnings needn't apply to the forms that are used."}, "results": [{"model": "with 12 outer waters", "equation": "[Cu(H₂PO₄)₂(H₂O)₃] + H₂PO₄⁻ ⇌ [Cu(H₂PO₄)₃(H₂O)₂]⁻ + H₂O", "known_error": "Against 553 binding constants that were measured, or follow from measured constants, ωB97M-V's values with 12 outer waters were 2.5 powers of ten off on average (50% of their mean size), with a mean error of +1.8. The other methods' average misses were: PBE0-D3(BJ) 3.3, r²SCAN-D4 2.9, CCSD(T) 2.5 (on 131). Between like-charged cases that differ only in the ion or the ligand, the 2741 changes were off by 67% of their measured mean size, and 92% of the 1754 of a power of ten or more had the right sign. Within one oxidation state, the 2708 changes were off by 67% of their measured mean size, and 92% of the 1736 of a power of ten or more had the right sign. The check of ωB97M-V, whose marks were 2 powers of ten, 50% and 85%, was missed. For the 270 with a ligand that we class, like this one, as binding by one donor, the mean error was +0.3, with a standard deviation of 1.9. For the 16 with this case's charges, the mean error was −0.1, with a standard deviation of 2.0. For the 59 with this ion, the mean error was +2.8, with a standard deviation of 2.0. For the 30 with this ligand, the mean error was −0.5, with a standard deviation of 2.0.", "scatter": "Independent searches of one solute's outer waters scatter by about 6 kJ/mol, which here is a standard deviation of about 1.5 in the value.", "log₁₀ K of binding": {"ωB97M-V": 2.0, "PBE0-D3(BJ)": 2.5, "r²SCAN-D4": 1.8}, "agreement": "The 3 methods agree in sign, and span 0.7, or 35% of ωB97M-V's value. They share the structures and the model of the water, whose errors aren't in that spread."}, {"model": "with no outer waters", "equation": "[Cu(H₂PO₄)₂(H₂O)₄] + H₂PO₄⁻ ⇌ [Cu(H₂PO₄)₃(H₂O)₂]⁻ + 2 H₂O", "known_error": "Against 553 binding constants that were measured, or follow from measured constants, ωB97M-V's values with no outer waters were 9.3 powers of ten off on average (185% of their mean size), with a mean error of +9.3. The other methods' average misses were: PBE0-D3(BJ) 10.0, r²SCAN-D4 10.1, LC-ωPBE-D3(BJ) 10.4, CCSD(T) 9.1 (on 188). Between like-charged cases that differ only in the ion or the ligand, the 2741 changes were off by 121% of their measured mean size, and 93% of the 1754 of a power of ten or more had the right sign. Within one oxidation state, the 2708 changes were off by 120% of their measured mean size, and 93% of the 1736 of a power of ten or more had the right sign. The check of ωB97M-V, whose marks were 2 powers of ten, 50% and 85%, was missed. For the 270 with a ligand that we class, like this one, as binding by one donor, the mean error was +6.9, with a standard deviation of 5.1. For the 16 with this case's charges, the mean error was +8.7, with a standard deviation of 4.2. For the 59 with this ion, the mean error was +9.6, with a standard deviation of 5.4. For the 30 with this ligand, the mean error was +6.5, with a standard deviation of 3.8.", "log₁₀ K of binding": {"ωB97M-V": 5.2, "PBE0-D3(BJ)": 7.6, "r²SCAN-D4": 6.5, "LC-ωPBE-D3(BJ)": 7.3}, "agreement": "The 4 methods agree in sign, and span 2.4, or 46% of ωB97M-V's value. They share the structures and the model of the water, whose errors aren't in that spread.", "in_another_continuum": {"ωB97M-V in C-PCM": 7.5}}], "free_energy's_parts_kJ_per_mol": {"ωB97M-V energy in a vacuum": -114.6, "ωB97M-V SMD solvation": 91.6, "B3LYP-D4 nuclear motion, with spin and symmetry": -6.7, "total with no outer waters": -29.8, "ωB97M-V change to the model with outer waters": 18.1, "total with 12 outer waters": -11.6}, "species": [{"species": "[Cu(H₂PO₄)₂(H₂O)₄]", "spin": "doublet", "spins_tried": ["doublet"], "ωB97M-V_⟨S²⟩": 0.751, "coordination_number": 6, "shape": "octahedral", "opposite_each_other": ["H₂O and H₂O", "H₂O and phosphoryl O of H₂PO₄", "H₂O and phosphoryl O of H₂PO₄"], "bonds_to_the_centre": [{"donor": "phosphoryl O of H₂PO₄", "B3LYP-D4_lengths_Å": [1.981, 2.011], "ωB97M-V_bond_orders": [0.22, 0.2]}, {"donor": "H₂O", "B3LYP-D4_lengths_Å": [2.023, 2.06, 2.328, 2.453], "ωB97M-V_bond_orders": [0.18, 0.16, 0.07, 0.06]}], "ωB97M-V_charges_e": {"Cu": 1.44, "H₂PO₄, on average": -0.8, "H₂O, on average": 0.04}, "ωB97M-V_spin_on_the_centre": 0.79, "the_ligands'_movable_protons_are_on": {"phosphoryl O": 4}, "most_positive_proton": {"on": "O", "ωB97M-V_charge_e": 0.441, "B3LYP-D4_bond_length_Å": 0.973}, "ωB97M-V_levels_eV": {"highest filled": -10.655, "lowest empty": -0.673}, "ωB97M-V_dipole_D": 11.18, "ωB97M-V_SMD_solvation_energy_kJ_per_mol": -169.5, "B3LYP-D4_zero_point_energy_kJ_per_mol": 463.7, "symmetry_number": 2, "searched": {"relaxations by the learned potential": 924, "constitutions ranked by DFT": 89, "forms that DFT began to relax": 10}, "other_forms": [{"form": "[Cu(H₂PO₄)₂(H₂O)₃]", "spin": "doublet", "shape": "square pyramidal", "donors": {"phosphoryl O of H₂PO₄": 2, "H₂O": 3}, "the_ligands'_movable_protons_are_on": {"phosphoryl O": 4}, "free_energy_above_it_with_no_outer_waters_kJ_per_mol": {"ωB97M-V": -3.3, "PBE0-D3(BJ)": -5.6, "r²SCAN-D4": -3.4, "LC-ωPBE-D3(BJ)": -8.4}}], "its_clusters_with_outer_waters": [{"its_form_in_this_cluster": {"form": "[Cu(H₂PO₄)₂(H₂O)₃]", "spin": "doublet", "shape": "square pyramidal", "donors": {"phosphoryl O of H₂PO₄": 2, "H₂O": 3}, "the_ligands'_movable_protons_are_on": {"phosphoryl O": 4}}, "hydrogen_bonds_given_to_the_outer_waters": 8, "hydrogen_bonds_taken_from_them": 8, "ωB97M-V_charge_on_them_e": 0.22, "B3LYP-D4_bonds_to_the_centre_Å": {"phosphoryl O of H₂PO₄": [1.964, 1.972], "H₂O": [2.021, 2.041, 2.294]}, "ωB97M-V_chemical_potential_less_that_with_no_outer_waters_kJ_per_mol": -39.4}]}, {"species": "H₂PO₄⁻", "spin": "singlet", "the_ligands'_movable_protons_are_on": {"phosphoryl O": 2}, "most_positive_proton": {"on": "O", "ωB97M-V_charge_e": 0.425, "B3LYP-D4_bond_length_Å": 0.972}, "ωB97M-V_most_negative_donor's_charge_e": -1.15, "ωB97M-V_levels_eV": {"highest filled": -10.237, "lowest empty": 0.925}, "ωB97M-V_dipole_D": 7.3, "ωB97M-V_SMD_solvation_energy_kJ_per_mol": -314.3, "B3LYP-D4_zero_point_energy_kJ_per_mol": 95.9, "symmetry_number": 1, "searched": {"relaxations by the learned potential": 176, "constitutions ranked by DFT": 1, "forms that DFT began to relax": 2}, "its_clusters_with_outer_waters": [{"hydrogen_bonds_given_to_the_outer_waters": 2, "hydrogen_bonds_taken_from_them": 7, "ωB97M-V_charge_on_them_e": -0.21, "ωB97M-V_chemical_potential_less_that_with_no_outer_waters_kJ_per_mol": -25.5}, {"hydrogen_bonds_given_to_the_outer_waters": 2, "hydrogen_bonds_taken_from_them": 8, "ωB97M-V_charge_on_them_e": -0.24, "ωB97M-V_chemical_potential_less_that_with_no_outer_waters_kJ_per_mol": -30.9}, {"hydrogen_bonds_given_to_the_outer_waters": 2, "hydrogen_bonds_taken_from_them": 6, "ωB97M-V_charge_on_them_e": -0.21, "ωB97M-V_chemical_potential_less_that_with_no_outer_waters_kJ_per_mol": -27.9}]}, {"species": "[Cu(H₂PO₄)₃(H₂O)₂]⁻", "spin": "doublet", "spins_tried": ["doublet"], "ωB97M-V_⟨S²⟩": 0.752, "coordination_number": 5, "shape": "square pyramidal", "opposite_each_other": ["H₂O and phosphoryl O of H₂PO₄", "H₂O and phosphoryl O of H₂PO₄"], "bonds_to_the_centre": [{"donor": "phosphoryl O of H₂PO₄", "B3LYP-D4_lengths_Å": [1.952, 1.957, 2.253], "ωB97M-V_bond_orders": [0.22, 0.22, 0.07]}, {"donor": "H₂O", "B3LYP-D4_lengths_Å": [2.016, 2.047], "ωB97M-V_bond_orders": [0.19, 0.16]}], "ωB97M-V_charges_e": {"Cu": 1.45, "H₂PO₄, on average": -0.85, "H₂O, on average": 0.05}, "ωB97M-V_spin_on_the_centre": 0.78, "the_ligands'_movable_protons_are_on": {"phosphoryl O": 6}, "most_positive_proton": {"on": "O", "ωB97M-V_charge_e": 0.437, "B3LYP-D4_bond_length_Å": 0.972}, "ωB97M-V_levels_eV": {"highest filled": -10.373, "lowest empty": -0.647}, "ωB97M-V_dipole_D": 14.1, "ωB97M-V_SMD_solvation_energy_kJ_per_mol": -330.6, "B3LYP-D4_zero_point_energy_kJ_per_mol": 435.9, "symmetry_number": 1, "searched": {"relaxations by the learned potential": 792, "constitutions ranked by DFT": 64, "forms that DFT began to relax": 18}, "other_forms": [{"form": "[Cu(H₂PO₄)₃(H₂O)₃]⁻", "spin": "doublet", "shape": "octahedral", "donors": {"phosphoryl OH of H₂PO₄": 1, "phosphoryl O of H₂PO₄": 2, "H₂O": 3}, "the_ligands'_movable_protons_are_on": {"phosphoryl O, bound to the centre": 1, "phosphoryl O": 5}, "free_energy_above_it_with_no_outer_waters_kJ_per_mol": {"ωB97M-V": 34.2, "PBE0-D3(BJ)": 38.5, "r²SCAN-D4": 34.8, "LC-ωPBE-D3(BJ)": 40.6}}], "B3LYP-D4_harmonic_wavenumbers_cm⁻¹": "15i 26 42 53 72 82 97 114 120 142 150 153 169 180 183 194 196 219 246 250 290 296 309 338 363 368 383 390 399 413 421 438 466 474 487 494 496 503 511 532 534 538 648 686 822 831 832 845 852 856 904 908 915 1012 1015 1020 1028 1041 1054 1069 1142 1155 1162 1252 1282 1308 1575 1607 2747 2787 2802 2980 3739 3750 3751 3752 3779 3816", "B3LYP-D4_atoms_Å": "Cu 0.000 0.000 0.000; O -1.181 1.467 -0.533; P -1.458 2.776 0.195; O -2.906 3.301 -0.236; O -0.523 3.912 -0.088; O -1.563 2.486 1.746; O -0.665 0.127 2.149; P 0.181 -0.426 3.284; O 0.929 -1.681 2.935; O 1.122 0.713 3.843; O -0.736 -0.778 4.547; O 1.652 1.028 -0.163; P 2.439 2.087 0.588; O 3.970 1.994 0.133; O 2.017 3.521 0.073; O 2.445 2.004 2.083; O 1.098 -1.659 0.326; O -1.521 -1.262 -0.532; H -3.622 2.656 -0.104; H -1.225 1.561 2.011; H 1.633 1.219 3.118; H -1.288 -0.042 4.861; H 4.106 2.045 -0.829; H 1.012 3.679 0.008; H 2.020 -1.472 0.081; H 1.106 -1.779 1.328; H -1.502 -2.112 -0.060; H -2.390 -0.872 -0.338", "its_clusters_with_outer_waters": [{"hydrogen_bonds_given_to_the_outer_waters": 6, "hydrogen_bonds_taken_from_them": 9, "ωB97M-V_charge_on_them_e": 0.07, "B3LYP-D4_bonds_to_the_centre_Å": {"phosphoryl O of H₂PO₄": [1.98, 1.989, 2.22], "H₂O": [1.999, 2.02]}, "ωB97M-V_chemical_potential_less_that_with_no_outer_waters_kJ_per_mol": -67.4}], "the_first_cluster's_B3LYP-D4_atoms_Å": "Cu 0.000 0.000 0.000; O -1.355 1.289 -0.677; P -1.895 2.495 0.090; O -3.314 2.889 -0.457; O -1.018 3.720 0.034; O -2.149 2.058 1.597; O -0.344 0.378 2.160; P 0.308 -0.363 3.309; O 0.954 -1.666 2.871; O 1.370 0.572 4.019; O -0.731 -0.604 4.473; O 1.450 1.338 -0.157; P 2.155 2.227 0.867; O 3.326 2.975 0.123; O 1.144 3.336 1.380; O 2.754 1.560 2.075; O 1.294 -1.512 0.190; O -1.457 -1.399 -0.042; H -3.960 2.127 -0.608; H -1.417 1.447 1.964; H 1.968 0.997 3.313; H -1.550 -1.107 4.146; H 3.117 3.300 -0.823; H 0.326 3.517 0.806; H 2.228 -1.355 -0.139; H 1.345 -1.663 1.167; H -1.227 -2.170 0.536; H -2.276 -1.018 0.374; O 4.716 -0.314 1.688; H 4.060 0.406 1.834; H 4.382 -1.049 2.253; O -2.893 0.024 -2.580; H -2.280 0.452 -1.936; H -2.702 -0.923 -2.505; O -2.745 -1.964 3.463; H -3.198 -1.420 2.784; H -2.218 -2.603 2.932; O -4.868 0.813 -0.925; H -4.304 0.427 -1.647; H -5.750 0.956 -1.301; O 0.201 4.406 -2.324; H -0.296 3.971 -3.033; H -0.258 4.135 -1.491; O -0.944 -3.317 1.839; H -0.706 -4.247 1.705; H -0.162 -2.878 2.257; O 2.823 3.651 -2.320; H 1.869 3.919 -2.348; H 2.835 2.726 -2.649; O -3.634 -0.375 1.275; H -4.284 -0.128 0.584; H -3.257 0.485 1.546; O 2.795 0.858 -2.479; H 2.230 0.395 -3.116; H 2.228 1.000 -1.682; O 3.573 -2.285 3.289; H 2.613 -2.082 3.170; H 3.683 -3.183 2.942; O 3.766 -1.198 -0.715; H 4.202 -0.814 0.089; H 3.660 -0.465 -1.355; O 0.295 3.340 4.101; H 0.546 2.434 4.352; H 0.571 3.389 3.164"}], "run_times": ["a search by a learned potential (OrbMol-v2, with a cheap continuum), with single points by B3LYP-D4 in C-PCM water in PySCF (24 atoms): 761 s on 16 vCPUs (AMD EPYC).", "relaxation of the likeliest forms by B3LYP-D4 in C-PCM water, in PySCF, 4 runs (24 to 31 atoms): 801 to 4,608 s each on 16 vCPUs (AMD EPYC).", "a search by a learned potential (OrbMol-v2, with a cheap continuum), with single points and forces by B3LYP-D4 in C-PCM water in PySCF, 3 runs (27 to 31 atoms): 1,379 to 2,645 s each on 16 vCPUs (AMD EPYC, Intel Xeon).", "a search by a learned potential (OrbMol-v2, with a cheap continuum), with single points by B3LYP-D4 in C-PCM water in PySCF, 2 runs (3 to 7 atoms): 18 to 44 s each on 8 vCPUs (AMD EPYC).", "relaxation of the likeliest forms by B3LYP-D4 in C-PCM water, in PySCF, 2 runs (3 to 7 atoms): 17 to 50 s each on 4 vCPUs (AMD EPYC).", "vibrations by B3LYP-D4 in C-PCM water, in PySCF, 2 runs (3 to 7 atoms): 5 to 67 s each on 4 vCPUs (AMD EPYC).", "def2-TZVPD single points in PySCF, in four functionals in SMD water, and in ωB97M-V also in C-PCM and a vacuum, 3 runs (3 to 7 atoms): 11 to 94 s each on 4 vCPUs (AMD EPYC).", "def2-TZVPD single points in PySCF, in four functionals in SMD water, and in ωB97M-V also in C-PCM and a vacuum, 6 runs (24 to 28 atoms): 1,180 to 2,181 s each on 8 vCPUs (AMD EPYC).", "vibrations by B3LYP-D4 in C-PCM water, in PySCF, 6 runs (24 to 31 atoms): 719 to 1,489 s each on 32 vCPUs (AMD EPYC).", "a search of outer waters by a learned potential (OrbMol-v2, with a cheap continuum), 7 runs (43 to 67 atoms): 651 to 1,324 s each on 32 vCPUs (AMD EPYC, Intel Xeon).", "relaxation with outer waters by B3LYP-D4 in C-PCM water, in PySCF, 6 runs (60 to 67 atoms): 1,703 to 3,483 s each on 32 vCPUs (AMD EPYC, Intel Xeon).", "def2-TZVPD single points in PySCF, in three functionals in SMD water, 2 runs (60 to 63 atoms): 1,927 to 2,351 s each on 32 vCPUs (AMD EPYC, Intel Xeon).", "vibrations with outer waters by B3LYP-D4 in C-PCM water, in PySCF, 18 runs (43 to 64 atoms): 1,238 to 5,399 s each on 32 vCPUs (AMD EPYC, Intel Xeon).", "relaxation with outer waters by B3LYP-D4 in C-PCM water, in PySCF, 3 runs (43 atoms): 320 to 361 s each on 16 vCPUs (AMD EPYC, Intel Xeon).", "def2-TZVPD single points in PySCF, in three functionals in SMD water, 3 runs (43 atoms): 411 to 801 s each on 16 vCPUs (AMD EPYC).", "a search by a learned potential (OrbMol-v2, with a cheap continuum and a closed-shell stand-in for the centre), with single points and forces by B3LYP-D4 in C-PCM water in PySCF (31 atoms): 3,456 s on 16 vCPUs (Intel Xeon).", "def2-TZVPD single points in PySCF, in four functionals in SMD water, and in ωB97M-V also in C-PCM and a vacuum (31 atoms): 1,342 s on 16 vCPUs (AMD EPYC).", "a search for forms with more bound waters by a learned potential (OrbMol-v2, with a cheap continuum), with single points by B3LYP-D4 in C-PCM water in PySCF (31 atoms): 164 s on 16 vCPUs (AMD EPYC).", "a search of outer waters by a learned potential (OrbMol-v2, with a cheap continuum), with a closed-shell stand-in for the centre, 2 runs (64 to 67 atoms): 1,819 to 2,168 s each on 32 vCPUs (AMD EPYC).", "def2-TZVPD single points in PySCF, in three functionals in SMD water (64 atoms): 2,394 s on 60 vCPUs (Intel Xeon)."]}